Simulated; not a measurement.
{"formula": "ScMn2", "space_group": "Cmcm", "property": "relaxed structure and ground state", "method": {"name": "r²SCANh", "program": "dft", "in_general": "The crystal is relaxed with density functional theory in a plane-wave PAW code, using r²SCANh, a hybrid of r²SCAN with a tenth of exact exchange, with spin. DFT starts from a learned potential's guess (PET-MAD or PET-OMat) where that lies near the starting structure, and from the starting structure too where the guess goes far. A few collinear magnetic orders are tried wherever a moment survives, and the relaxation keeps the starting symmetry unless such an order lowers it. All this is at 0 K, for perfectly ordered crystals, without zero-point energy, spin–orbit coupling, a Hubbard U or long-range dispersion forces. Here r²SCAN relaxes each crystal first and searches its magnetic orders. r²SCANh then relaxes it again on a coarser k-mesh, and its energy is corrected to the usual mesh by the change that r²SCAN shows between the two. That leaves an error of about 2 meV per atom in an insulator, and up to 20 in a metal. Where both functionals give a crystal no moments and a gap of over 0.15 eV, and r²SCAN shows that the coarser mesh displaces its structure, that is corrected in the same way.", "caveats": ["In a magnetic alloy or element, r²SCANh has several states of the d orbitals, and one of lower symmetry may lie below this one. In our tests in HSE06 one did in four of eight such metals, by 0.04 to 0.21 eV per atom."]}, "notes": ["In a magnetic alloy or element, r²SCANh has several states of the d orbitals, and one of lower symmetry may lie below this one. In our tests in HSE06 one did in four of eight such metals, by 0.04 to 0.21 eV per atom.", "r²SCANh began from r²SCAN's result, and ran on a coarser k-mesh. Its energy is corrected to the usual mesh by the change that r²SCAN shows between the two, which in a metal leaves it uncertain by 5 to 20 meV per atom."], "structure": {"cell": {"a": 5.475, "b": 9.272, "c": 8.726}, "sites": [["Sc", "8f", 0, 0.3287, 0.0651], ["Mn", "4a", 0, 0, 0], ["Mn", "4c", 0, 0.8145, 0.25], ["Mn", "8g", 0.2477, 0.5691, 0.25]], "relaxed_in": "r²SCANh", "starting_structure": "a calculated one from the Materials Project", "before_relaxation": {"space_group": "P6_3/mmc", "cell": {"a": 5.342, "c": 8.235}, "sites": [["Sc", "4f", "1/3", "2/3", 0.0659], ["Mn", "2a", 0, 0, 0], ["Mn", "6h", 0.829, 0.658, 0.25]]}}, "values": {"volume_Å3_per_atom": 18.46, "density_g_per_cm3": 4.64, "formation_energy_eV_per_atom": -0.063, "band_gap_eV": 0.0, "magnetic_order": "ferrimagnetic", "net_spin_moment_μB_per_formula_unit": 0.04, "largest_atomic_spin_moment_μB": 4.0}, "notes_on_the_results": {"notes": ["Relaxed ScMn₂: space group Cmcm, 12 atoms in the primitive cell, 18.46 Å³ per atom, 4.64 g/cm³", "The crystal began in space group P6_3/mmc with 12 atoms in the primitive cell, and lost some of that symmetry.", "Neighbours: Sc has 12 Mn at 3.05 to 3.22 Å and 4 Sc (1 at 3.23, 2 at 3.30 and 1 at 3.37 Å). Mn1 has 6 Mn (4 at 2.66 and 2 at 2.78 Å) and 6 Sc (2 at 3.10 and 4 at 3.22 Å) [icosahedron]. Mn2 has 6 Mn (2 at 2.65, 2 at 2.74 and 2 at 2.78 Å) and 6 Sc (2 at 3.05 and 4 at 3.18 Å) [icosahedron]. Mn3 has 6 Mn at 2.65 to 2.76 Å and 6 Sc (2 at 3.07 and 4 at 3.21 Å) [icosahedron].", "DFT ends in this structure both from the starting structure and from a learned potential's guess. Those two relaxations were in r²SCAN, from whose result r²SCANh went on.", "Formation energy: −0.063 eV per atom, from hcp Sc (space group P6_3/mmc, ferromagnetic in the lowest state that our search found in r²SCANh, unlike the real metal; the moments lower it by about 75 meV per atom) and antiferromagnetic δ-Mn (space group Im-3m, not its usual form).", "Magnetism: ferrimagnetic, with a net moment of 0.04 μB per formula unit (μ₀M = 0.009 T). Its opposed Mn moments are equal, as in an antiferromagnet, and it counts as ferrimagnetic only because no symmetry relates their sites. Spins are opposed in all of the Mn2–Mn3 pairs at 2.65 Å and in all of the Mn1–Mn3 pairs at 2.66 Å. The moments within atomic spheres, whose radii are about 0.4 of each atom's shortest bond and so grow with it, are Mn1 3.99, Mn2 4.00, Mn3 −3.96 μB. This order is the lowest that a search in r²SCAN found from 25 collinear starts.", "r²SCAN had relaxed the crystal to 16.73 Å³ per atom.", "Band gap (r²SCANh): none, so it is a metal."]}, "run_times": {"this_calculation": ["r²SCAN single point, 6 runs (12 atoms, spin-polarised): from 20 s (240 k-points, light settings) to 3.2 min (75 k-points) on 4 vCPUs (AMD EPYC), summing to 5.0 min.", "r²SCAN relaxation, 18 runs (spin-polarised): from 9 s (12 atoms, 180 k-points, 3 steps) to 51 s (12 atoms, 245 k-points, 7 steps) on 16 vCPUs (AMD EPYC), summing to 9.5 min.", "r²SCAN single point, 16 runs (12 atoms, spin-polarised): from 10 s to 23 s (both of those: 245 k-points, light settings) on 4 vCPUs (AMD EPYC), summing to 4.1 min.", "r²SCAN single point, 54 runs (spin-polarised): from 6 s to 79 s (both of those: 12 atoms, 245 k-points, light settings) on 16 vCPUs, summing to 16 min.", "r²SCANh single point, 2 runs (12 atoms, 75 k-points, spin-polarised): 2.4 to 3.2 min each on 16 vCPUs (AMD EPYC).", "r²SCANh relaxation (12 atoms, 75 k-points, spin-polarised, 6 steps): 11 min on 16 vCPUs (AMD EPYC).", "Together these used 12 vCPU-hours."]}}